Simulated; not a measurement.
{"formula": "Ag14InGa", "space_group": "Amm2", "property": "plasma frequency and Fermi velocity", "method": {"name": "r²SCAN", "program": "The DFT code and BoltzTraP2 26.3.1", "known_error": "In our tests on 28 metals, its plasma frequencies missed the measured ones by 13% in the median and were mostly too high, most of all in the magnets Fe and FeSn, at 1.7 and 2.6 times the measured."}, "notes": ["BoltzTraP2 interpolated the bands from 6118 irreducible k-points. The sums over the Fermi surface are at 300 K, without spin–orbit coupling. The plasma frequency is Drude's, unscreened. All electrons are taken to have one mean free path λ, which isn't calculated. Correlations that make electrons heavier are left out."], "values": {"plasma_frequency_eV": 7.18, "rms_fermi_velocity_1e5_m_per_s": 11.1, "resistivity_times_mean_free_path_1e-16_ohm_m2": 11.4, "lowest_plasma_frequency_eV": 6.63, "highest_plasma_frequency_eV": 7.65, "resistivity_times_mean_free_path_along_best_axis_1e-16_ohm_m2": 9.73, "resistivity_times_mean_free_path_along_worst_axis_1e-16_ohm_m2": 13.1}, "structure": {"cell": {"a": 9.51, "b": 5.854, "c": 10.068}, "sites": [["Ag", "2a", 0, 0, 0], ["Ag", "2a", 0, 0, 0.5005], ["Ag", "4c", 0.2459, 0, 0.1674], ["Ag", "4c", 0.2506, 0, 0.6687], ["Ag", "4d", 0, 0.249, 0.7501], ["Ag", "4e", 0.5, 0.2487, 0.0841], ["Ag", "8f", 0.2483, 0.248, 0.9182], ["In", "2b", 0.5, 0, 0.3341], ["Ga", "2b", 0.5, 0, 0.8341]], "relaxed_in": "r²SCAN", "starting_structure": "a calculated one from the Alexandria database"}, "ground_state": {"method": "r²SCAN", "program": "dft", "energy_above_hull_meV_per_atom": 18, "magnetic_order": "none"}, "notes_on_the_results": {"notes": ["The plasma frequency is 7.65 eV along b, 7.23 along a and 6.63 along c, with a root mean square of 7.18. On their own k-mesh, these sums have 0.28 states per eV and atom at the Fermi level.", "The resistivity times λ is 9.73 × 10⁻¹⁶ Ω m² along b, 12.0 along a and 13.1 along c, with a harmonic mean of 11.4."]}, "run_times": {"this_property": ["r²SCAN single point with band energies, 26 runs (16 atoms, 180 k-points): from 32 s (bands at 60 k-points) to 2.6 min (bands at 556 k-points) on 16 vCPUs, summing to 47 min.", "BoltzTraP2, band interpolation and Boltzmann transport, 5 runs (16 atoms, 6 bands): from 9 s (60 irreducible k-points) to 36 s (2,272 irreducible k-points) on 4 vCPUs (Intel Xeon), summing to 92 s.", "BoltzTraP2, band interpolation and Boltzmann transport (16 atoms, 6 bands, 6,118 irreducible k-points): 2.5 min on 32 vCPUs (Intel Xeon).", "Together these used 14 vCPU-hours."]}}